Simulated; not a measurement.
{"material": "amorphous SiO₂/largely crystalline HfO₂ with an oxide layer of 75% V and 25% Zr", "family": "dipole layers between amorphous silica and largely crystalline hafnia", "design": {"dopant": "Zr", "codopant": "V", "share": 75}, "added_cations_1e14_per_cm2": {"V": 5.44, "Zr": 1.81}, "method": "Learned potentials made this structure. NEP89 quenched the two films, and PET-MAD relaxed them, and then, with every mass set to 25 u, melted the middle of the stack at 5000 K, held it at 3200 K for 4.5 ps, cooled it to 1400 K in 9 ps and then to 100 K, and relaxed it. r²SCAN at 500 eV (PAW, Γ point, dipole correction) then relaxed it for up to 12 steps, towards 0.12 eV/Å. Atoms tagged 0 stayed where the potentials put them, and those tagged 2 moved as one body. The undoped stacks' and crystalline oxides' values were calculated beforehand in the DFT code, with the same PAW files. A threshold shift is the vacuum step of a blank, which is the same stack with a layer of HfO₂, less this stack's.", "check_against_measurements": "This method missed its check: for six elements, differences between mean shifts were 0.32 V off, where 0.25 was allowed and predicting no change gives 0.44. That supports a large change's direction, and not its size. The other quantities are unchecked. No measured shift was compared for V. No measured shift was compared for Zr.", "limits": "There is no silicon channel, gate metal or fixed charge, and the layer was put at the interface by hand. The potentials have no explicit long-range electrostatics. PET-MAD's energies favour large dipoles more than r²SCAN's do, so it probably exaggerates differences between layers. The slab's free faces can set its gap. The melt's height is fixed by an assumed volume for each oxide, which the added thickness mostly repeats.", "note": "This is one small glass. Its step scatters from glass to glass by 0.6 to 1.2 V, depending on the layer, so only the mean of many is a prediction. A state's shares are as the DFT code divides it among the atoms, and another division would give other shares.", "zero_of_the_shifts": "The blank only adds HfO₂ to HfO₂, which should shift nothing, yet its vacuum step lies 0.26 ± 0.05 V from that of the stack with no layer, for an unknown cause. So the zero of these shifts is unsure by about that much, and those from the blank were mostly more negative than the measured ones. This layer's mean shift is negative from the blank and positive from the stack with no layer, so the calculation doesn't show which way it moves a threshold.", "threshold_shift_of_all_cells_V": {"mean": -0.141, "standard_error": 0.065, "cells": 125, "mean_from_the_stack_with_no_layer": 0.126}, "r2SCAN": {"vacuum_step_hafnia_less_silica_eV": -1.021, "slab_gap_eV": 1.998, "highest_filled_state_shares": {"O": 0.95, "Si": 0.0, "Hf": 0.05, "V": 0.0, "Zr": 0.0}, "lowest_empty_state_shares": {"O": 0.24, "Si": 0.01, "Hf": 0.02, "V": 0.72, "Zr": 0.01}, "threshold_shift_V": -0.982, "largest_force_left_eV_per_angstrom": 0.097, "dopants": {"V": {"effective_coordination_number": 4.17, "oxygen_bond_angstrom": 1.759, "share_of_its_oxygens_on_Si": 0.15, "share_of_its_oxygens_on_Hf": 0.73}, "Zr": {"effective_coordination_number": 5.36, "oxygen_bond_angstrom": 2.102, "share_of_its_oxygens_on_Si": 0.36, "share_of_its_oxygens_on_Hf": 0.55}}, "Si_O_Si_bridges": 43, "oxygens_on_one_Si": 10, "O_O_bonds": 0}, "structure_from_the_learned_potentials": {"cell_angstrom": [10.5, 10.5, 31.0], "elements": "O O Si O Si Si Si O O O O Si O O O O O O O Si O Si O Si O Si Si O O Si O Si O O O O O Si O O Si O Si Si O O Si O O O O Si Si O O O Si O Si O O O O O O O O Si O Si Si O Hf O O Hf O Hf O O Hf O Hf O O O O O Hf Hf O O Hf O O O O Hf O O Hf O O O O O O O Hf Hf O O O O Hf O Hf O Hf Hf O O Hf Hf Hf O O Hf O O Hf O Hf O O O O Hf O Hf O O O O O O O O O O V Zr O O O O V O O O O Zr O V O V O O O V V", "tags": "011100011011011010010101011011011011110001000101111110110001100010011101221111111222212112211211212112111122122121222221122211212222211122112121111111111111111111111111111", "positions_angstrom": [[1.367, 3.552, 9.508], [3.525, 4.714, 10.402], [7.489, 6.26, 10.748], [6.384, 4.918, 14.108], [2.68, 0.043, 7.713], [1.785, 3.06, 8.012], [7.221, 2.867, 6.397], [2.96, 8.911, 16.339], [9.007, 10.081, 11.45], [1.906, 1.447, 7.945], [9.918, 3.318, 15.036], [4.435, 9.442, 15.896], [5.672, 4.278, 9.1], [6.496, 9.3, 20.177], [7.941, 7.789, 10.874], [3.459, 10.0, 9.059], [6.248, 1.487, 13.909], [0.466, 3.497, 7.087], [2.461, 7.602, 9.039], [5.026, 4.238, 13.405], [6.526, 1.433, 5.996], [2.44, 8.79, 12.388], [8.234, 2.994, 7.749], [7.642, 9.368, 10.993], [9.153, 5.465, 7.019], [7.536, 5.961, 13.527], [8.296, 0.075, 15.653], [6.089, 9.77, 7.23], [7.522, 9.62, 14.624], [6.415, 8.954, 13.657], [8.081, 5.749, 9.338], [0.083, 9.899, 11.202], [1.532, 5.031, 11.965], [5.876, 3.805, 6.61], [2.599, 2.564, 11.702], [0.812, 8.879, 12.22], [5.874, 6.089, 10.829], [2.186, 3.944, 10.898], [10.291, 7.312, 8.332], [7.688, 7.738, 7.808], [4.943, 3.433, 7.921], [2.77, 10.397, 12.749], [8.811, 6.591, 8.14], [9.366, 3.856, 6.867], [3.839, 0.305, 6.565], [3.531, 8.469, 11.198], [5.399, 0.698, 6.962], [5.462, 3.759, 11.9], [1.584, 5.293, 14.656], [6.779, 7.384, 13.501], [9.973, 7.01, 17.095], [2.284, 5.787, 13.244], [0.156, 1.895, 14.951], [5.242, 8.067, 9.02], [8.051, 5.498, 12.065], [3.826, 5.276, 13.169], [3.756, 8.474, 9.591], [8.5, 3.417, 5.478], [6.584, 8.789, 8.397], [6.511, 9.584, 12.144], [2.45, 7.413, 13.27], [1.533, 9.385, 7.417], [3.312, 3.668, 7.71], [7.314, 9.8, 9.446], [8.741, 5.982, 14.565], [0.505, 9.265, 9.809], [5.182, 1.82, 8.152], [1.897, 1.263, 12.406], [1.222, 1.803, 13.764], [5.118, 4.675, 10.579], [1.046, 8.33, 8.596], [0.731, 0.866, 11.354], [8.454, 9.608, 23.988], [4.956, 0.544, 25.515], [5.734, 3.399, 19.243], [3.913, 2.429, 18.939], [4.459, 9.646, 21.744], [2.788, 4.86, 16.279], [5.025, 7.041, 21.426], [5.316, 4.301, 21.817], [1.713, 10.45, 20.101], [10.201, 5.476, 23.707], [1.449, 4.357, 23.992], [3.204, 0.22, 23.704], [3.202, 5.467, 23.697], [8.202, 4.583, 17.024], [10.204, 0.225, 23.696], [1.484, 1.455, 21.508], [8.321, 10.441, 20.058], [6.703, 6.943, 25.089], [1.451, 0.542, 25.517], [8.073, 3.688, 19.643], [3.603, 7.732, 17.907], [1.449, 2.984, 25.466], [9.362, 1.616, 21.063], [1.251, 6.83, 21.382], [4.948, 2.986, 25.47], [6.672, 2.91, 21.283], [3.201, 2.942, 23.51], [9.57, 2.112, 17.889], [6.947, 7.741, 21.381], [8.45, 5.796, 25.523], [5.099, 6.111, 18.235], [8.712, 6.73, 21.691], [8.369, 4.169, 21.9], [1.522, 9.294, 21.839], [10.202, 8.199, 23.509], [6.702, 8.197, 23.506], [4.867, 5.322, 20.134], [10.203, 6.946, 25.094], [4.952, 5.794, 25.511], [0.468, 3.241, 19.826], [10.204, 2.949, 23.509], [8.5, 9.291, 21.858], [3.203, 6.941, 25.085], [3.202, 8.193, 23.501], [10.204, 1.692, 25.09], [6.704, 0.224, 23.698], [6.703, 1.69, 25.094], [1.462, 5.108, 20.182], [5.241, 8.681, 17.082], [8.454, 0.542, 25.516], [1.452, 9.607, 23.988], [3.203, 1.69, 25.094], [10.179, 8.109, 21.349], [7.316, 1.025, 18.793], [8.452, 8.238, 25.462], [3.104, 7.866, 21.4], [4.952, 8.235, 25.459], [8.454, 2.984, 25.464], [4.952, 4.353, 23.991], [6.703, 5.472, 23.7], [8.453, 4.359, 23.994], [7.38, 7.163, 16.981], [1.141, 4.219, 21.906], [6.931, 0.917, 21.278], [1.455, 8.236, 25.46], [4.954, 9.607, 23.988], [1.925, 1.472, 18.776], [7.492, 2.718, 17.819], [1.455, 5.795, 25.518], [6.971, 6.001, 20.115], [6.698, 2.945, 23.513], [10.398, 9.82, 19.921], [3.188, 3.97, 19.941], [2.812, 8.835, 19.533], [8.653, 8.223, 19.359], [7.378, 1.328, 16.176], [2.305, 6.291, 17.485], [3.148, 6.397, 19.956], [5.275, 0.212, 20.641], [9.793, 5.089, 15.966], [9.973, 5.686, 19.7], [9.614, 0.66, 14.919], [3.402, 3.241, 17.26], [4.96, 9.071, 14.373], [8.705, 7.977, 17.596], [4.768, 1.826, 21.105], [4.396, 0.387, 19.171], [4.628, 0.608, 15.948], [1.074, 1.734, 16.319], [6.158, 5.495, 16.627], [4.46, 3.16, 14.484], [0.225, 2.557, 21.463], [0.798, 4.16, 17.333], [8.52, 5.187, 20.437], [4.431, 5.805, 15.769], [6.022, 3.373, 16.539], [8.771, 9.618, 16.909], [5.589, 1.922, 15.277], [0.676, 2.493, 17.84]]}, "structure_after_r2SCAN": {"cell_angstrom": [10.5, 10.5, 31.0], "elements": "O O Si O Si Si Si O O O O Si O O O O O O O Si O Si O Si O Si Si O O Si O Si O O O O O Si O O Si O Si Si O O Si O O O O Si Si O O O Si O Si O O O O O O O O Si O Si Si O Hf O O Hf O Hf O O Hf O Hf O O O O O Hf Hf O O Hf O O O O Hf O O Hf O O O O O O O Hf Hf O O O O Hf O Hf O Hf Hf O O Hf Hf Hf O O Hf O O Hf O Hf O O O O Hf O Hf O O O O O O O O O O V Zr O O O O V O O O O Zr O V O V O O O V V", "tags": "011100011011011010010101011011011011110001000101111110110001100010011101221111111222212112211211212112111122122121222221122211212222211122112121111111111111111111111111111", "positions_angstrom": [[1.367, 3.552, 9.508], [3.579, 4.771, 10.42], [7.586, 6.265, 10.768], [6.558, 4.921, 13.987], [2.68, 0.043, 7.713], [1.785, 3.06, 8.012], [7.221, 2.867, 6.397], [3.558, 8.722, 16.468], [9.092, 10.099, 11.429], [1.906, 1.447, 7.945], [10.287, 3.182, 15.038], [4.961, 9.39, 15.996], [5.672, 4.278, 9.1], [7.529, 9.185, 19.924], [8.042, 7.795, 10.839], [3.459, 10.0, 9.059], [6.621, 1.576, 13.943], [0.466, 3.497, 7.087], [2.461, 7.602, 9.039], [5.205, 4.2, 13.384], [6.526, 1.433, 5.996], [2.526, 8.738, 12.383], [8.234, 2.994, 7.749], [7.737, 9.375, 10.965], [9.153, 5.465, 7.019], [7.785, 5.904, 13.503], [8.788, -0.006, 15.542], [6.089, 9.77, 7.23], [7.918, 9.6, 14.536], [6.736, 8.941, 13.666], [8.081, 5.749, 9.338], [0.167, 9.899, 11.22], [1.67, 4.916, 12.054], [5.876, 3.805, 6.61], [2.801, 2.488, 11.503], [0.901, 8.856, 12.221], [5.98, 6.05, 10.915], [2.275, 3.913, 10.87], [10.291, 7.312, 8.332], [7.688, 7.738, 7.808], [4.943, 3.433, 7.921], [2.919, 10.334, 12.684], [8.811, 6.591, 8.14], [9.366, 3.856, 6.867], [3.839, 0.305, 6.565], [3.591, 8.397, 11.188], [5.399, 0.698, 6.962], [5.525, 3.695, 11.865], [1.881, 5.246, 14.747], [7.132, 7.371, 13.534], [10.724, 6.917, 16.758], [2.456, 5.728, 13.284], [0.582, 1.797, 14.883], [5.242, 8.067, 9.02], [8.296, 5.514, 12.026], [4.01, 5.266, 13.244], [3.756, 8.474, 9.591], [8.5, 3.417, 5.478], [6.584, 8.789, 8.397], [6.653, 9.557, 12.154], [2.541, 7.356, 13.26], [1.533, 9.385, 7.417], [3.312, 3.668, 7.71], [7.314, 9.8, 9.446], [8.834, 5.719, 14.693], [0.505, 9.265, 9.809], [5.182, 1.82, 8.152], [2.12, 1.231, 12.307], [1.621, 1.9, 13.67], [5.177, 4.672, 10.588], [1.046, 8.33, 8.596], [0.854, 0.844, 11.375], [9.57, 9.464, 23.83], [6.072, 0.4, 25.358], [6.526, 3.376, 18.816], [4.772, 2.315, 18.864], [5.609, 9.525, 21.578], [3.357, 4.645, 16.251], [6.104, 6.908, 21.316], [6.495, 4.121, 21.642], [2.82, 10.282, 19.882], [11.317, 5.332, 23.549], [2.565, 4.213, 23.834], [4.32, 0.076, 23.546], [4.318, 5.324, 23.54], [8.838, 4.536, 17.111], [11.32, 0.082, 23.538], [2.478, 1.354, 21.242], [9.341, 10.414, 19.904], [7.819, 6.8, 24.931], [2.567, 0.398, 25.359], [8.886, 3.556, 19.567], [4.426, 7.344, 17.772], [2.565, 2.841, 25.308], [10.288, 1.585, 20.943], [2.267, 6.713, 21.129], [6.064, 2.842, 25.312], [7.845, 2.658, 21.207], [4.317, 2.798, 23.352], [10.253, 1.78, 18.046], [7.997, 7.641, 21.191], [9.566, 5.652, 25.365], [6.093, 6.03, 18.134], [9.782, 6.65, 21.465], [9.545, 4.076, 21.753], [2.638, 9.186, 21.683], [11.318, 8.055, 23.352], [7.818, 8.053, 23.348], [5.954, 5.138, 20.008], [11.319, 6.802, 24.937], [6.069, 5.651, 25.354], [1.429, 3.148, 19.613], [11.32, 2.806, 23.351], [9.553, 9.197, 21.655], [4.32, 6.797, 24.927], [4.319, 8.05, 23.343], [11.32, 1.549, 24.932], [7.82, 0.081, 23.541], [7.82, 1.547, 24.936], [2.482, 5.044, 19.901], [5.919, 8.576, 17.015], [9.57, 0.399, 25.358], [2.569, 9.464, 23.83], [4.319, 1.547, 24.936], [11.262, 8.063, 21.212], [7.919, 1.027, 18.923], [9.568, 8.094, 25.304], [4.181, 7.708, 21.252], [6.068, 8.092, 25.302], [9.571, 2.84, 25.306], [6.068, 4.209, 23.833], [7.82, 5.328, 23.542], [9.569, 4.216, 23.836], [8.125, 7.144, 16.93], [2.16, 4.077, 21.703], [7.954, 0.641, 21.283], [2.571, 8.092, 25.303], [6.07, 9.463, 23.83], [2.689, 1.305, 18.532], [8.166, 2.637, 17.736], [2.571, 5.651, 25.36], [8.001, 5.941, 19.94], [7.814, 2.802, 23.355], [11.438, 9.714, 19.804], [4.164, 3.815, 19.912], [3.784, 8.56, 19.397], [9.651, 8.167, 19.121], [7.906, 1.192, 16.197], [2.95, 5.815, 17.799], [4.254, 6.212, 19.874], [6.349, 0.066, 20.409], [10.362, 4.986, 15.896], [10.919, 5.51, 19.46], [10.04, 0.579, 14.691], [4.125, 3.119, 17.175], [5.318, 9.089, 14.413], [9.516, 7.919, 17.406], [5.968, 1.774, 20.793], [4.998, 0.26, 19.222], [5.154, 0.569, 16.081], [1.53, 1.508, 16.189], [6.93, 5.476, 16.426], [4.72, 3.175, 14.551], [1.255, 2.494, 21.289], [1.358, 3.901, 17.104], [9.522, 5.077, 20.289], [4.895, 5.877, 15.991], [6.752, 3.37, 16.249], [9.44, 9.557, 16.721], [5.985, 1.959, 15.328], [1.338, 2.268, 17.782]]}, "run_times": ["melt and quench of 2 cells with the learned potential PET-MAD, 64 runs (171 atoms): 2,370 to 6,006 s each on 4 vCPUs (AMD EPYC, Intel Xeon).", "r²SCAN relaxation, 128 runs (171 atoms): 114 to 1,258 s each on 16 vCPUs (AMD EPYC, Intel Xeon).", "HSE06 single point, 3 runs (171 atoms): 1,173 to 1,382 s each on 16 vCPUs (Intel Xeon)."]}